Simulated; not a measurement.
{"material": "PdTe₂ on 3C-SiC(001)", "family": "contacts to silicon carbide", "design": {"semiconductor": "3C-SiC", "face": "(001)", "contact": "PdTe2"}, "name": "PdTe₂ on 3C-SiC(001)", "semiconductor": "3C-SiC", "semiconductor_face": "(001)", "contact": "PdTe2", "contact_structure": "relaxed from COD 2004955", "contact_space_group": "P-3m1", "spin": "none, so any magnetic order is left out", "terminating_element": null, "segregated_element": null, "method": "Periodic cells of alternating semiconductor and contact, each with two interfaces and its own orientation of the contact, which takes the strain. The learned potential PET-MAD chose each cell's endings and arrangement. Our DFT code then relaxed all but the semiconductor's middle in r²SCAN (PAW, 480 eV). A barrier joins r²SCAN's Fermi level to the bulk's HSE06 band edges through the electrostatic potential in that middle, with spin–orbit coupling in the valence edge. It and the interface energy are means of the cell's two interfaces. The interface energy is against the bulk semiconductor and the strained contact, whose strain energy is the learned potential's, at the chemical potentials given, which are in the middle of any range that is left free, and against the pure element for any added atoms. That with no reservoir has each cell at the potentials that favour it least, of those that the two crystals allow. A relaxation has settled once its forces are under 0.12 eV/Å and the next step promises under 0.03 eV, or once they are under 0.35 eV/Å and two steps have gained under 0.03 eV.", "check_against_measurements": {"summary": "This method failed its comparison with measurements on such contacts. Against 8 published barriers of cleanly laid or reacted contacts on bare 6H-SiC, it was 0.39 eV off (root mean square), and 0.18 eV too high on average. Seven more, on oxygen-covered 3C-SiC, were 0.71 eV too low. Over all 15, the difference between two contacts was 0.51 eV off, which is worse than the 0.41 eV of predicting none, and had the right sign in only 12 of 23 pairs that differ by 0.2 eV or more. Most compounds, and interface energies, are unchecked. The calculated gaps are 0.11 to 0.14 eV under the measured ones in Hara's thesis (Kyoto University). So these values are this method's, and aren't known to be a real contact's.", "properties": {}}, "notes": ["every interface is clean and at 0 K; the search lets the outer 3 to 4 Å of each crystal mix, which for a reactive metal can take up most or all of the contact, as that may be only 11 Å thick", "the search is short and can miss the lowest arrangement, and the barriers have no image lowering or band bending", "the k-mesh is shifted to leave out the zone's centre, so states at a band's very edge aren't sampled; a negative barrier means that the Fermi level lies in the band, and its size is rough", "VASP supplied the band edges' small steps from the k-mesh to the true extrema, and the spin–orbit shift"], "caution": "Some of these results are doubtful; see the notes after them.", "electron_barrier_eV": 0.19, "hole_barrier_eV": 2.03, "hse06_band_gap_eV": 2.22, "interface_energy_J_per_m2": 1.32, "interface_energy_with_no_reservoir_J_per_m2": 1.79, "values_are": "means over the cells", "cells_without_a_result": 0, "barrier_standard_error_eV": 0.25, "barrier_standard_error_is": "from these cells' scatter", "chemical_potentials_against_the_elements_eV": {"Si": -0.36, "C": -0.36, "Pd": -0.51, "Te": -0.25}, "cells": [{"contact_face": "(10-10)", "contact_strains_percent": [5.1, -1.2], "area_angstrom2": 66.3, "formula": "C70Pd17Si77Te24", "electron_barrier_eV": 0.65, "hole_barrier_eV": 1.57, "interface_energy_J_per_m2": 1.1, "rough_electron_barriers_at_the_semiconductors_upper_and_lower_faces_from_the_field_in_its_middle_eV": [0.56, 0.73], "k_mesh": [4, 4, 1], "largest_force_eV_per_angstrom": 0.115, "relaxation_settled": true, "thickest_mixed_layer_angstrom": 0.0, "contact_atoms": 41, "contact_atoms_over_3.6_angstrom_from_the_semiconductors": 28, "structure_from_the_learned_potential": {"lattice_angstrom": [[3.079, 6.157, 0.0], [-9.236, 3.079, 0.0], [-3.869, 2.211, 39.521]], "species": ["Te", "Te", "Te", "Te", "Te", "Pd", "Pd", "Te", "Pd", "Pd", "Si", "Si", "Si", "Si", "Si", "Si", "Si", "C", "C", "C", "C", "C", "C", "C", "Si", "Si", "Si", "Si", "Si", "Si", "Si", "C", "C", "C", "C", "C", "C", "C", "Si", "Si", "Si", "Si", "Si", "Si", "Si", "C", "C", "C", "C", "C", "C", "C", "Si", "Si", "Si", "Si", "Si", "Si", "Si", "C", "C", "C", "C", "C", "C", "C", "Si", "Si", "Si", "Si", "Si", "Si", "Si", "C", "C", "C", "C", "C", "C", "C", "Si", "Si", "Si", "Si", "Si", "Si", "Si", "C", "C", "C", "C", "C", "C", "C", "Si", "Si", "Si", "Si", "Si", "Si", "Si", "C", "C", "C", "C", "C", "C", "C", "Si", "Si", "Si", "Si", "Si", "Si", "Si", "C", "C", "C", "C", "C", "C", "C", "Si", "Si", "Si", "Si", "Si", "Si", "Si", "C", "C", "C", "C", "C", "C", "C", "Si", "Si", "Si", "Si", "Si", "Si", "Si", "C", "C", "C", "C", "C", "C", "C", "Si", "Si", "Si", "Si", "Si", "Si", "Si", "Pd", "Pd", "Pd", "Pd", "Te", "Te", "Te", "Te", "Te", "Te", "Pd", "Pd", "Pd", "Te", "Te", "Te", "Te", "Te", "Te", "Pd", "Pd", "Pd", "Te", "Te", "Te", "Te", "Te", "Te", "Pd", "Pd", "Pd"], "cartesian_positions_angstrom": [[0.597, 6.96, -14.638], [-7.738, 4.879, -14.574], [-3.507, 5.761, -14.516], [-5.435, 2.468, -13.299], [-0.601, 3.938, -13.247], [-0.058, 1.432, -12.18], [-6.129, 4.808, -12.168], [-6.152, 7.677, -12.111], [-3.203, 1.633, -12.085], [-2.939, 4.556, -12.066], [-7.716, 4.625, -10.416], [-4.568, 4.647, -10.388], [-1.591, 1.522, -10.386], [-1.714, 7.705, -10.35], [-1.355, 4.617, -10.336], [-4.248, 7.694, -10.31], [1.173, 4.624, -10.294], [-7.676, 3.095, -9.286], [1.516, 3.068, -9.273], [-4.632, 3.112, -9.268], [-1.53, 3.053, -9.26], [-4.594, 6.164, -9.257], [1.518, 6.161, -9.256], [-1.539, 6.164, -9.246], [-6.157, 6.171, -8.202], [-6.155, 9.228, -8.204], [-3.081, 3.083, -8.187], [-6.15, 3.112, -8.162], [-0.011, 3.052, -8.154], [-3.067, 6.144, -8.151], [-0.011, 6.179, -8.151], [-6.157, 7.7, -7.102], [-3.077, 7.708, -7.086], [-6.158, 4.642, -7.084], [0.0, 1.519, -7.082], [-0.004, 4.615, -7.083], [-3.078, 4.609, -7.074], [-3.082, 1.556, -7.074], [-4.619, 7.701, -5.997], [1.541, 4.617, -5.997], [-7.696, 4.619, -5.99], [-4.62, 4.625, -5.988], [-1.539, 1.536, -5.988], [-4.62, 1.548, -5.986], [-1.539, 4.614, -5.984], [-1.538, 3.076, -4.898], [-1.54, 6.16, -4.901], [-7.697, 6.159, -4.903], [1.538, 6.154, -4.902], [-4.62, 3.084, -4.898], [-4.618, 6.164, -4.902], [-7.696, 3.08, -4.902], [0.0, 0.0, -3.81], [0.0, 3.079, -3.81], [-6.157, 3.079, -3.81], [-6.157, 6.157, -3.81], [0.0, 6.157, -3.81], [-3.079, 3.079, -3.81], [-3.079, 6.157, -3.81], [0.0, 1.539, -2.721], [0.0, 4.618, -2.721], [-6.157, 4.618, -2.721], [-6.157, 7.696, -2.721], [-3.079, 1.539, -2.721], [-3.079, 4.618, -2.721], [-3.079, 7.696, -2.721], [-4.618, 7.696, -1.633], [-7.696, 4.618, -1.633], [-4.618, 1.539, -1.633], [-4.618, 4.618, -1.633], [1.539, 4.618, -1.633], [-1.539, 1.539, -1.633], [-1.539, 4.618, -1.633], [-7.696, 3.079, -0.544], [-7.696, 6.157, -0.544], [-4.618, 3.079, -0.544], [-4.618, 6.157, -0.544], [1.539, 6.157, -0.544], [-1.539, 3.079, -0.544], [-1.539, 6.157, -0.544], [-3.079, 6.157, 0.544], [-6.157, 3.079, 0.544], [0.0, 6.157, 0.544], [-3.079, 3.079, 0.544], [-6.157, 6.157, 0.544], [0.0, 0.0, 0.544], [0.0, 3.079, 0.544], [-3.079, 7.696, 1.633], [-6.157, 4.618, 1.633], [-3.079, 1.539, 1.633], [-3.079, 4.618, 1.633], [-6.157, 7.696, 1.633], [0.0, 1.539, 1.633], [0.0, 4.618, 1.633], [-1.539, 4.618, 2.721], [-4.618, 1.539, 2.721], [1.539, 4.618, 2.721], [-1.539, 1.539, 2.721], [-4.618, 4.618, 2.721], [-4.618, 7.696, 2.721], [-7.696, 4.618, 2.721], [-1.539, 6.157, 3.81], [-4.618, 3.079, 3.81], [1.539, 6.157, 3.81], [-1.539, 3.079, 3.81], [-4.618, 6.157, 3.81], [-7.696, 3.079, 3.81], [1.539, 3.079, 3.81], [0.001, 3.075, 4.898], [-0.0, 6.156, 4.898], [-6.156, 6.155, 4.899], [-0.0, -0.003, 4.897], [-3.077, 3.077, 4.896], [-3.079, 6.155, 4.899], [-6.157, 3.077, 4.897], [-0.002, 1.534, 5.99], [-3.078, 7.696, 5.99], [-3.076, 1.54, 5.989], [0.0, 4.615, 5.989], [-6.157, 4.614, 5.992], [-3.08, 4.614, 5.992], [-6.156, 7.696, 5.992], [-4.614, 1.542, 7.073], [-7.699, 4.608, 7.075], [-1.538, 4.61, 7.077], [1.539, 4.618, 7.077], [-4.618, 4.608, 7.081], [-4.616, 7.697, 7.08], [-1.539, 1.536, 7.082], [-1.522, 6.159, 8.155], [1.523, 3.07, 8.156], [-4.617, 6.153, 8.17], [1.547, 6.156, 8.18], [-7.69, 3.076, 8.185], [-4.624, 3.071, 8.185], [-1.548, 3.071, 8.182], [-3.05, 6.155, 9.227], [-6.182, 6.147, 9.228], [0.006, 6.151, 9.26], [-0.005, 3.077, 9.26], [-9.225, 3.075, 9.273], [-3.09, 3.066, 9.276], [-6.156, 3.073, 9.287], [-3.063, 4.627, 10.323], [-6.171, 7.67, 10.329], [0.001, 4.618, 10.352], [-3.068, 7.69, 10.37], [0.011, 1.54, 10.364], [-6.167, 4.615, 10.37], [-3.088, 1.522, 10.379], [-4.598, 4.959, 11.367], [-4.634, 7.341, 11.371], [-1.54, 4.588, 11.443], [1.542, 4.626, 11.447], [-1.532, 1.535, 11.462], [-7.694, 4.76, 11.474], [-1.546, 7.54, 11.484], [-1.748, 6.041, 13.217], [1.5, 3.173, 13.226], [1.681, 6.184, 13.221], [-1.596, 3.035, 13.248], [-4.345, 3.299, 13.279], [-7.896, 2.855, 13.279], [-0.02, 4.694, 14.803], [-1.58, 1.554, 15.698], [-6.697, 5.6, 15.791], [-2.596, 6.597, 15.856], [-3.922, 2.171, 16.928], [0.214, 3.247, 17.024], [-4.97, 7.329, 16.886], [-2.237, 3.998, 18.003], [1.999, 5.036, 18.046], [-6.313, 2.962, 17.882], [-4.644, 5.894, 19.395], [-0.55, 7.001, 19.35], [0.437, 1.872, 19.337], [-2.933, 7.83, 20.345], [-1.948, 2.68, 20.413], [-7.035, 6.748, 20.421], [-4.337, 3.606, 21.357], [-0.18, 4.471, 21.532], [-5.31, 8.565, 21.482], [-6.765, 5.409, 22.879], [-2.588, 6.552, 22.757], [-1.73, 1.327, 22.804], [-4.997, 7.271, 23.853], [-4.018, 2.178, 23.887], [0.057, 3.092, 23.93]]}, "structure_relaxed_in_r2scan": {"lattice_angstrom": [[3.079, 6.157, 0.0], [-9.236, 3.079, 0.0], [-3.801, 2.183, 39.462]], "species": ["Te", "Te", "Te", "Te", "Te", "Pd", "Pd", "Te", "Pd", "Pd", "Si", "Si", "Si", "Si", "Si", "Si", "Si", "C", "C", "C", "C", "C", "C", "C", "Si", "Si", "Si", "Si", "Si", "Si", "Si", "C", "C", "C", "C", "C", "C", "C", "Si", "Si", "Si", "Si", "Si", "Si", "Si", "C", "C", "C", "C", "C", "C", "C", "Si", "Si", "Si", "Si", "Si", "Si", "Si", "C", "C", "C", "C", "C", "C", "C", "Si", "Si", "Si", "Si", "Si", "Si", "Si", "C", "C", "C", "C", "C", "C", "C", "Si", "Si", "Si", "Si", "Si", "Si", "Si", "C", "C", "C", "C", "C", "C", "C", "Si", "Si", "Si", "Si", "Si", "Si", "Si", "C", "C", "C", "C", "C", "C", "C", "Si", "Si", "Si", "Si", "Si", "Si", "Si", "C", "C", "C", "C", "C", "C", "C", "Si", "Si", "Si", "Si", "Si", "Si", "Si", "C", "C", "C", "C", "C", "C", "C", "Si", "Si", "Si", "Si", "Si", "Si", "Si", "C", "C", "C", "C", "C", "C", "C", "Si", "Si", "Si", "Si", "Si", "Si", "Si", "Pd", "Pd", "Pd", "Pd", "Te", "Te", "Te", "Te", "Te", "Te", "Pd", "Pd", "Pd", "Te", "Te", "Te", "Te", "Te", "Te", "Pd", "Pd", "Pd", "Te", "Te", "Te", "Te", "Te", "Te", "Pd", "Pd", "Pd"], "cartesian_positions_angstrom": [[0.593, 6.924, -14.603], [-7.774, 4.897, -14.528], [-3.501, 5.776, -14.513], [-5.462, 2.474, -13.2], [-0.618, 3.88, -13.232], [-0.106, 1.371, -12.183], [-6.087, 4.843, -12.183], [-6.163, 7.659, -12.08], [-3.2, 1.635, -12.116], [-2.908, 4.601, -12.086], [-7.736, 4.621, -10.428], [-4.521, 4.654, -10.384], [-1.606, 1.517, -10.374], [-1.693, 7.696, -10.331], [-1.372, 4.617, -10.309], [-4.257, 7.69, -10.283], [1.174, 4.62, -10.27], [-7.668, 3.103, -9.288], [1.516, 3.054, -9.274], [-4.629, 3.115, -9.272], [-1.528, 3.045, -9.252], [-4.595, 6.158, -9.244], [1.517, 6.161, -9.245], [-1.535, 6.162, -9.219], [-6.16, 6.169, -8.201], [-6.152, 9.224, -8.202], [-3.08, 3.08, -8.187], [-6.147, 3.12, -8.164], [-0.008, 3.039, -8.152], [-3.068, 6.141, -8.142], [-0.007, 6.178, -8.14], [-6.156, 7.698, -7.098], [-3.076, 7.711, -7.084], [-6.158, 4.642, -7.077], [0.004, 1.513, -7.074], [-0.001, 4.608, -7.08], [-3.077, 4.606, -7.068], [-3.08, 1.555, -7.066], [-4.618, 7.7, -5.998], [1.542, 4.617, -5.997], [-7.694, 4.617, -5.988], [-4.619, 4.622, -5.987], [-1.537, 1.536, -5.986], [-4.621, 1.547, -5.986], [-1.537, 4.612, -5.986], [-1.536, 3.076, -4.895], [-1.539, 6.158, -4.9], [-7.696, 6.158, -4.9], [1.538, 6.154, -4.9], [-4.621, 3.083, -4.895], [-4.617, 6.162, -4.9], [-7.695, 3.078, -4.9], [0.0, 0.0, -3.81], [0.0, 3.079, -3.81], [-6.157, 3.079, -3.81], [-6.157, 6.157, -3.81], [0.0, 6.157, -3.81], [-3.079, 3.079, -3.81], [-3.079, 6.157, -3.81], [0.0, 1.539, -2.721], [0.0, 4.618, -2.721], [-6.157, 4.618, -2.721], [-6.157, 7.696, -2.721], [-3.079, 1.539, -2.721], [-3.079, 4.618, -2.721], [-3.079, 7.696, -2.721], [-4.618, 7.696, -1.633], [-7.696, 4.618, -1.633], [-4.618, 1.539, -1.633], [-4.618, 4.618, -1.633], [1.539, 4.618, -1.633], [-1.539, 1.539, -1.633], [-1.539, 4.618, -1.633], [-7.696, 3.079, -0.544], [-7.696, 6.157, -0.544], [-4.618, 3.079, -0.544], [-4.618, 6.157, -0.544], [1.539, 6.157, -0.544], [-1.539, 3.079, -0.544], [-1.539, 6.157, -0.544], [-3.079, 6.157, 0.544], [-6.157, 3.079, 0.544], [0.0, 6.157, 0.544], [-3.079, 3.079, 0.544], [-6.157, 6.157, 0.544], [0.0, 0.0, 0.544], [0.0, 3.079, 0.544], [-3.079, 7.696, 1.633], [-6.157, 4.618, 1.633], [-3.079, 1.539, 1.633], [-3.079, 4.618, 1.633], [-6.157, 7.696, 1.633], [0.0, 1.539, 1.633], [0.0, 4.618, 1.633], [-1.539, 4.618, 2.721], [-4.618, 1.539, 2.721], [1.539, 4.618, 2.721], [-1.539, 1.539, 2.721], [-4.618, 4.618, 2.721], [-4.618, 7.696, 2.721], [-7.696, 4.618, 2.721], [-1.539, 6.157, 3.81], [-4.618, 3.079, 3.81], [1.539, 6.157, 3.81], [-1.539, 3.079, 3.81], [-4.618, 6.157, 3.81], [-7.696, 3.079, 3.81], [1.539, 3.079, 3.81], [0.0, 3.078, 4.9], [-0.001, 6.158, 4.9], [-6.157, 6.158, 4.901], [-0.002, 0.001, 4.899], [-3.078, 3.078, 4.899], [-3.08, 6.157, 4.901], [-6.158, 3.079, 4.899], [-0.004, 1.538, 5.989], [-3.08, 7.698, 5.99], [-3.078, 1.542, 5.989], [-0.002, 4.618, 5.99], [-6.16, 4.618, 5.99], [-3.081, 4.616, 5.991], [-6.158, 7.7, 5.991], [-4.618, 1.544, 7.076], [-7.701, 4.615, 7.076], [-1.542, 4.612, 7.078], [1.536, 4.626, 7.079], [-4.622, 4.614, 7.081], [-4.619, 7.703, 7.082], [-1.542, 1.54, 7.085], [-1.527, 6.158, 8.153], [1.518, 3.08, 8.152], [-4.621, 6.159, 8.166], [1.545, 6.163, 8.182], [-7.691, 3.085, 8.178], [-4.631, 3.075, 8.176], [-1.553, 3.076, 8.179], [-3.055, 6.155, 9.228], [-6.188, 6.162, 9.226], [0.001, 6.153, 9.265], [-0.011, 3.086, 9.265], [-9.219, 3.095, 9.275], [-3.104, 3.071, 9.27], [-6.161, 3.08, 9.286], [-3.076, 4.624, 10.316], [-6.168, 7.696, 10.315], [-0.007, 4.62, 10.362], [-3.07, 7.691, 10.36], [0.004, 1.56, 10.372], [-6.175, 4.626, 10.352], [-3.1, 1.528, 10.365], [-4.608, 4.956, 11.36], [-4.64, 7.36, 11.365], [-1.563, 4.566, 11.455], [1.55, 4.648, 11.44], [-1.554, 1.565, 11.458], [-7.69, 4.809, 11.47], [-1.551, 7.517, 11.467], [-1.738, 6.036, 13.238], [1.732, 3.241, 13.249], [1.637, 6.23, 13.285], [-1.718, 3.022, 13.298], [-4.482, 3.29, 13.271], [-7.914, 2.878, 13.281], [-0.027, 4.587, 14.721], [-1.603, 1.558, 15.696], [-6.696, 5.606, 15.789], [-2.591, 6.587, 15.827], [-3.935, 2.134, 16.949], [0.205, 3.232, 17.002], [-4.974, 7.285, 16.908], [-2.26, 3.98, 17.996], [1.963, 4.999, 18.022], [-6.334, 2.907, 17.92], [-4.587, 5.877, 19.376], [-0.495, 6.978, 19.371], [0.476, 1.87, 19.342], [-2.9, 7.808, 20.337], [-1.923, 2.679, 20.414], [-7.024, 6.737, 20.399], [-4.327, 3.587, 21.351], [-0.194, 4.47, 21.52], [-5.301, 8.533, 21.434], [-6.728, 5.438, 22.859], [-2.525, 6.556, 22.722], [-1.64, 1.348, 22.807], [-4.935, 7.247, 23.813], [-3.952, 2.15, 23.873], [0.105, 3.074, 23.967]]}}, {"contact_face": "(10-11)", "contact_strains_percent": [7.0, 3.5], "area_angstrom2": 56.9, "formula": "C54Pd8Si60Te20", "electron_barrier_eV": -0.22, "hole_barrier_eV": 2.44, "interface_energy_J_per_m2": 1.38, "k_mesh": [4, 4, 1], "largest_force_eV_per_angstrom": 0.073, "relaxation_settled": true, "thickest_mixed_layer_angstrom": 0.0, "contact_atoms": 28, "contact_atoms_over_3.6_angstrom_from_the_semiconductors": 20, "structure_from_the_learned_potential": {"lattice_angstrom": [[3.079, 6.157, 0.0], [-6.157, 6.157, 0.0], [1.435, -4.731, 35.278]], "species": ["Te", "Te", "Pd", "Pd", "Te", "Te", "Te", "Te", "Si", "Si", "Si", "Si", "Si", "Si", "C", "C", "C", "C", "C", "C", "Si", "Si", "Si", "Si", "Si", "Si", "C", "C", "C", "C", "C", "C", "Si", "Si", "Si", "Si", "Si", "Si", "C", "C", "C", "C", "C", "C", "Si", "Si", "Si", "Si", "Si", "Si", "C", "C", "C", "C", "C", "C", "Si", "Si", "Si", "Si", "Si", "Si", "C", "C", "C", "C", "C", "C", "Si", "Si", "Si", "Si", "Si", "Si", "C", "C", "C", "C", "C", "C", "Si", "Si", "Si", "Si", "Si", "Si", "C", "C", "C", "C", "C", "C", "Si", "Si", "Si", "Si", "Si", "Si", "C", "C", "C", "C", "C", "C", "Si", "Si", "Si", "Si", "Si", "Si", "C", "C", "C", "C", "C", "C", "Si", "Si", "Si", "Si", "Si", "Si", "Te", "Te", "Te", "Te", "Pd", "Pd", "Te", "Te", "Te", "Te", "Pd", "Pd", "Te", "Te", "Te", "Te", "Pd", "Pd", "Te", "Te"], "cartesian_positions_angstrom": [[-0.812, 7.74, -15.259], [2.267, 4.661, -15.259], [0.625, 3.044, -13.984], [-2.453, 6.123, -13.984], [-0.251, 1.211, -12.213], [-3.329, 4.289, -12.213], [-2.819, 8.062, -12.191], [0.26, 4.983, -12.191], [-1.547, 4.618, -10.394], [-4.625, 7.696, -10.394], [1.186, 7.692, -10.276], [-1.892, 10.77, -10.276], [-1.184, 7.711, -10.274], [1.894, 4.634, -10.273], [-1.543, 6.141, -9.297], [-4.622, 6.18, -9.294], [-1.542, 3.102, -9.295], [-4.621, 9.22, -9.298], [-1.536, 9.241, -9.232], [1.542, 6.164, -9.231], [-3.081, 6.161, -8.189], [-0.002, 3.083, -8.189], [-3.079, 9.207, -8.152], [-0.001, 6.13, -8.152], [-0.001, 0.036, -8.147], [-3.08, 3.115, -8.149], [-3.08, 10.777, -7.101], [-0.001, 7.701, -7.101], [-3.082, 7.681, -7.086], [-0.003, 4.603, -7.087], [-3.077, 4.641, -7.085], [0.002, 1.563, -7.085], [-1.541, 1.545, -5.987], [-4.62, 4.623, -5.987], [-1.538, 7.695, -5.988], [1.54, 4.617, -5.988], [-1.54, 4.621, -5.982], [-4.618, 7.699, -5.981], [-1.542, 3.081, -4.906], [-1.537, 6.159, -4.906], [-1.54, 9.237, -4.912], [-4.621, 6.158, -4.906], [1.542, 3.081, -4.906], [1.539, 6.159, -4.911], [3.079, 6.157, -3.81], [0.0, 3.079, -3.81], [0.0, 6.157, -3.81], [0.0, 9.236, -3.81], [-3.079, 6.157, -3.81], [-3.079, 9.236, -3.81], [0.0, 1.539, -2.721], [0.0, 4.618, -2.721], [0.0, 7.696, -2.721], [-3.079, 4.618, -2.721], [-3.079, 7.696, -2.721], [-3.079, 10.775, -2.721], [-1.539, 10.775, -1.633], [-4.618, 7.696, -1.633], [1.539, 4.618, -1.633], [1.539, 7.696, -1.633], [-1.539, 4.618, -1.633], [-1.539, 7.696, -1.633], [-4.618, 6.157, -0.544], [1.539, 3.079, -0.544], [1.539, 6.157, -0.544], [-1.539, 3.079, -0.544], [-1.539, 6.157, -0.544], [-1.539, 9.236, -0.544], [0.0, 9.236, 0.544], [-3.079, 6.157, 0.544], [-3.079, 9.236, 0.544], [3.079, 6.157, 0.544], [0.0, 3.079, 0.544], [0.0, 6.157, 0.544], [-3.079, 4.618, 1.633], [-3.079, 7.696, 1.633], [-3.079, 10.775, 1.633], [0.0, 1.539, 1.633], [0.0, 4.618, 1.633], [0.0, 7.696, 1.633], [1.539, 7.696, 2.721], [-1.539, 4.618, 2.721], [-1.539, 7.696, 2.721], [-1.539, 10.775, 2.721], [-4.618, 7.696, 2.721], [1.539, 4.618, 2.721], [-1.539, 3.079, 3.81], [-1.539, 6.157, 3.81], [-1.539, 9.236, 3.81], [-4.618, 6.157, 3.81], [1.539, 3.079, 3.81], [1.539, 6.157, 3.81], [3.079, 6.156, 4.886], [-0.002, 3.079, 4.891], [0.003, 6.154, 4.891], [0.0, 9.234, 4.886], [-3.08, 6.157, 4.891], [-3.076, 9.232, 4.891], [-0.018, 1.536, 5.987], [0.02, 7.697, 5.99], [-3.097, 4.614, 5.989], [-3.059, 10.774, 5.989], [-3.077, 7.694, 6.003], [0.002, 4.616, 6.003], [-4.649, 7.692, 7.051], [-1.57, 4.614, 7.051], [-1.506, 7.691, 7.054], [1.573, 4.613, 7.054], [1.541, 7.694, 7.092], [-1.538, 10.772, 7.091], [1.538, 3.07, 8.133], [-1.541, 6.149, 8.133], [-1.558, 3.077, 8.197], [-4.634, 6.155, 8.197], [1.56, 6.154, 8.2], [-1.518, 9.233, 8.199], [-0.011, 5.795, 9.174], [-3.089, 8.873, 9.173], [0.01, 3.425, 9.176], [-3.067, 6.504, 9.177], [0.006, 0.004, 9.295], [-3.073, 3.083, 9.296], [-3.433, 10.511, 11.088], [-0.355, 7.432, 11.089], [-2.742, 4.87, 11.115], [0.335, 1.791, 11.114], [-1.498, 10.15, 12.886], [1.58, 7.071, 12.886], [-0.032, 5.43, 14.165], [-3.11, 8.508, 14.165], [-2.76, 3.03, 14.565], [-5.839, 6.108, 14.565], [1.836, 4.185, 15.75], [-1.242, 7.264, 15.75], [-2.983, 5.392, 16.737], [0.096, 2.314, 16.737], [-2.418, 9.034, 17.451], [0.661, 5.956, 17.451], [-1.21, 4.217, 18.435], [-4.289, 7.295, 18.435], [-3.124, 11.885, 19.623], [-0.046, 8.806, 19.623]]}, "structure_relaxed_in_r2scan": {"lattice_angstrom": [[3.079, 6.157, 0.0], [-6.157, 6.157, 0.0], [1.397, -4.69, 35.296]], "species": ["Te", "Te", "Pd", "Pd", "Te", "Te", "Te", "Te", "Si", "Si", "Si", "Si", "Si", "Si", "C", "C", "C", "C", "C", "C", "Si", "Si", "Si", "Si", "Si", "Si", "C", "C", "C", "C", "C", "C", "Si", "Si", "Si", "Si", "Si", "Si", "C", "C", "C", "C", "C", "C", "Si", "Si", "Si", "Si", "Si", "Si", "C", "C", "C", "C", "C", "C", "Si", "Si", "Si", "Si", "Si", "Si", "C", "C", "C", "C", "C", "C", "Si", "Si", "Si", "Si", "Si", "Si", "C", "C", "C", "C", "C", "C", "Si", "Si", "Si", "Si", "Si", "Si", "C", "C", "C", "C", "C", "C", "Si", "Si", "Si", "Si", "Si", "Si", "C", "C", "C", "C", "C", "C", "Si", "Si", "Si", "Si", "Si", "Si", "C", "C", "C", "C", "C", "C", "Si", "Si", "Si", "Si", "Si", "Si", "Te", "Te", "Te", "Te", "Pd", "Pd", "Te", "Te", "Te", "Te", "Pd", "Pd", "Te", "Te", "Te", "Te", "Pd", "Pd", "Te", "Te"], "cartesian_positions_angstrom": [[-0.748, 7.738, -15.203], [2.331, 4.659, -15.203], [0.636, 3.02, -14.022], [-2.442, 6.099, -14.022], [-0.257, 1.209, -12.214], [-3.335, 4.288, -12.213], [-2.816, 8.04, -12.209], [0.263, 4.962, -12.209], [-1.544, 4.617, -10.387], [-4.623, 7.694, -10.387], [1.197, 7.688, -10.283], [-1.883, 10.766, -10.283], [-1.202, 7.715, -10.283], [1.876, 4.635, -10.283], [-1.54, 6.141, -9.278], [-4.623, 6.177, -9.277], [-1.545, 3.099, -9.278], [-4.619, 9.218, -9.279], [-1.539, 9.241, -9.212], [1.54, 6.161, -9.214], [-3.08, 6.159, -8.192], [-0.002, 3.081, -8.193], [-3.08, 9.202, -8.155], [-0.0, 6.123, -8.155], [-0.002, 0.038, -8.152], [-3.08, 3.116, -8.152], [-3.079, 10.777, -7.09], [-0.003, 7.697, -7.09], [-3.082, 7.68, -7.072], [-0.005, 4.601, -7.072], [-3.077, 4.639, -7.07], [0.002, 1.561, -7.07], [-1.544, 1.542, -5.99], [-4.622, 4.623, -5.989], [-1.537, 7.695, -5.989], [1.542, 4.616, -5.991], [-1.54, 4.619, -5.982], [-4.618, 7.699, -5.983], [-1.543, 3.078, -4.897], [-1.536, 6.158, -4.897], [-1.539, 9.238, -4.902], [-4.622, 6.159, -4.897], [1.543, 3.081, -4.897], [1.539, 6.157, -4.902], [3.079, 6.157, -3.81], [0.0, 3.079, -3.81], [0.0, 6.157, -3.81], [0.0, 9.236, -3.81], [-3.079, 6.157, -3.81], [-3.079, 9.236, -3.81], [0.0, 1.539, -2.721], [0.0, 4.618, -2.721], [0.0, 7.696, -2.721], [-3.079, 4.618, -2.721], [-3.079, 7.696, -2.721], [-3.079, 10.775, -2.721], [-1.539, 10.775, -1.633], [-4.618, 7.696, -1.633], [1.539, 4.618, -1.633], [1.539, 7.696, -1.633], [-1.539, 4.618, -1.633], [-1.539, 7.696, -1.633], [-4.618, 6.157, -0.544], [1.539, 3.079, -0.544], [1.539, 6.157, -0.544], [-1.539, 3.079, -0.544], [-1.539, 6.157, -0.544], [-1.539, 9.236, -0.544], [0.0, 9.236, 0.544], [-3.079, 6.157, 0.544], [-3.079, 9.236, 0.544], [3.079, 6.157, 0.544], [0.0, 3.079, 0.544], [0.0, 6.157, 0.544], [-3.079, 4.618, 1.633], [-3.079, 7.696, 1.633], [-3.079, 10.775, 1.633], [0.0, 1.539, 1.633], [0.0, 4.618, 1.633], [0.0, 7.696, 1.633], [1.539, 7.696, 2.721], [-1.539, 4.618, 2.721], [-1.539, 7.696, 2.721], [-1.539, 10.775, 2.721], [-4.618, 7.696, 2.721], [1.539, 4.618, 2.721], [-1.539, 3.079, 3.81], [-1.539, 6.157, 3.81], [-1.539, 9.236, 3.81], [-4.618, 6.157, 3.81], [1.539, 3.079, 3.81], [1.539, 6.157, 3.81], [3.078, 6.158, 4.893], [-0.002, 3.082, 4.899], [0.002, 6.156, 4.899], [-0.001, 9.237, 4.893], [-3.081, 6.16, 4.899], [-3.077, 9.234, 4.899], [-0.018, 1.538, 5.982], [0.016, 7.7, 5.982], [-3.097, 4.616, 5.982], [-3.062, 10.779, 5.982], [-3.078, 7.698, 5.998], [0.001, 4.62, 5.999], [-4.652, 7.7, 7.062], [-1.574, 4.621, 7.062], [-1.506, 7.698, 7.066], [1.573, 4.619, 7.066], [1.538, 7.698, 7.102], [-1.541, 10.776, 7.102], [1.536, 3.078, 8.127], [-1.542, 6.157, 8.126], [-1.56, 3.083, 8.186], [-4.638, 6.162, 8.187], [1.558, 6.16, 8.191], [-1.52, 9.239, 8.191], [-0.017, 5.821, 9.197], [-3.095, 8.9, 9.197], [0.009, 3.424, 9.191], [-3.069, 6.503, 9.191], [0.003, 0.009, 9.294], [-3.075, 3.088, 9.294], [-3.432, 10.528, 11.118], [-0.354, 7.45, 11.118], [-2.754, 4.876, 11.118], [0.325, 1.797, 11.118], [-1.486, 10.144, 12.899], [1.592, 7.065, 12.899], [-0.027, 5.355, 14.118], [-3.106, 8.434, 14.118], [-2.757, 3.049, 14.588], [-5.836, 6.127, 14.588], [1.869, 4.123, 15.706], [-1.21, 7.202, 15.706], [-2.921, 5.373, 16.75], [0.157, 2.295, 16.749], [-2.437, 8.959, 17.402], [0.642, 5.88, 17.402], [-1.183, 4.203, 18.488], [-4.262, 7.281, 18.488], [-3.135, 11.903, 19.646], [-0.057, 8.825, 19.646]]}}, {"contact_face": "(10-11)", "contact_strains_percent": [0.8, -2.5], "area_angstrom2": 75.8, "formula": "C72Pd14Si80Te25", "electron_barrier_eV": 0.13, "hole_barrier_eV": 2.09, "interface_energy_J_per_m2": 1.47, "rough_electron_barriers_at_the_semiconductors_upper_and_lower_faces_from_the_field_in_its_middle_eV": [-0.11, 0.38], "k_mesh": [4, 4, 1], "largest_force_eV_per_angstrom": 0.067, "relaxation_settled": true, "thickest_mixed_layer_angstrom": 0.0, "contact_atoms": 39, "contact_atoms_over_3.6_angstrom_from_the_semiconductors": 27, "structure_from_the_learned_potential": {"lattice_angstrom": [[6.157, 6.157, 0.0], [-6.157, 6.157, 0.0], [1.816, -4.066, 35.426]], "species": ["Te", "Te", "Te", "Te", "Te", "Te", "Te", "Te", "Te", "Pd", "Pd", "Pd", "Pd", "Si", "Si", "Si", "Si", "Si", "Si", "Si", "Si", "C", "C", "C", "C", "C", "C", "C", "C", "Si", "Si", "Si", "Si", "Si", "Si", "Si", "Si", "C", "C", "C", "C", "C", "C", "C", "C", "Si", "Si", "Si", "Si", "Si", "Si", "Si", "Si", "C", "C", "C", "C", "C", "C", "C", "C", "Si", "Si", "Si", "Si", "Si", "Si", "Si", "Si", "C", "C", "C", "C", "C", "C", "C", "C", "Si", "Si", "Si", "Si", "Si", "Si", "Si", "Si", "C", "C", "C", "C", "C", "C", "C", "C", "Si", "Si", "Si", "Si", "Si", "Si", "Si", "Si", "C", "C", "C", "C", "C", "C", "C", "C", "Si", "Si", "Si", "Si", "Si", "Si", "Si", "Si", "C", "C", "C", "C", "C", "C", "C", "C", "Si", "Si", "Si", "Si", "Si", "Si", "Si", "Si", "C", "C", "C", "C", "C", "C", "C", "C", "Si", "Si", "Si", "Si", "Si", "Si", "Si", "Si", "C", "C", "C", "C", "C", "C", "C", "C", "Si", "Si", "Si", "Si", "Si", "Si", "Si", "Si", "Te", "Pd", "Te", "Te", "Te", "Pd", "Pd", "Pd", "Te", "Te", "Te", "Te", "Te", "Te", "Pd", "Pd", "Pd", "Te", "Te", "Te", "Te", "Te", "Te", "Pd", "Pd", "Pd"], "cartesian_positions_angstrom": [[2.114, 7.587, -15.507], [-1.851, 7.558, -15.498], [0.011, 1.428, -15.056], [0.206, 4.3, -14.77], [-3.902, 4.378, -14.752], [4.371, 4.397, -14.624], [0.006, 7.673, -12.262], [-3.489, 7.604, -12.213], [3.492, 7.67, -12.195], [-0.024, 10.606, -12.146], [0.002, 4.768, -12.15], [3.118, 4.727, -12.141], [-3.113, 4.692, -12.145], [1.508, 10.787, -10.404], [1.53, 4.621, -10.406], [-1.519, 10.795, -10.398], [-1.528, 4.622, -10.4], [-1.659, 7.696, -10.37], [1.661, 7.698, -10.36], [1.166, 1.539, -10.216], [-1.16, 1.546, -10.208], [-1.561, 9.236, -9.306], [1.557, 9.235, -9.301], [1.556, 6.169, -9.292], [-1.56, 6.173, -9.292], [1.522, 3.109, -9.249], [-1.522, 3.112, -9.242], [-4.643, 6.131, -9.236], [4.64, 6.136, -9.235], [-0.001, 9.224, -8.2], [-0.002, 6.177, -8.195], [-3.067, 3.086, -8.177], [3.065, 3.084, -8.179], [-3.092, 6.157, -8.175], [3.088, 6.158, -8.174], [0.0, 3.12, -8.131], [0.0, 12.281, -8.121], [-0.002, 7.702, -7.102], [-3.082, 7.7, -7.094], [3.08, 7.701, -7.092], [-3.08, 4.62, -7.089], [3.079, 4.619, -7.091], [0.002, 4.656, -7.078], [-0.003, 10.741, -7.076], [0.0, 1.545, -7.077], [1.539, 7.699, -5.996], [-1.542, 7.699, -5.996], [-1.541, 4.628, -5.987], [1.543, 4.629, -5.986], [1.542, 10.766, -5.986], [-4.616, 7.699, -5.986], [-1.541, 1.542, -5.987], [-1.543, 10.767, -5.985], [-1.54, 3.084, -4.905], [-1.541, 6.163, -4.904], [-4.618, 6.155, -4.906], [1.539, 3.084, -4.905], [1.54, 6.164, -4.904], [1.54, 9.232, -4.903], [-1.541, 9.232, -4.903], [4.617, 6.156, -4.906], [0.0, 0.0, -3.81], [0.0, 3.079, -3.81], [-3.079, 3.079, -3.81], [-3.079, 6.157, -3.81], [3.079, 3.079, -3.81], [3.079, 6.157, -3.81], [0.0, 6.157, -3.81], [0.0, 9.236, -3.81], [0.0, 1.539, -2.721], [0.0, 4.618, -2.721], [-3.079, 4.618, -2.721], [-3.079, 7.696, -2.721], [3.079, 4.618, -2.721], [3.079, 7.696, -2.721], [0.0, 7.696, -2.721], [0.0, 10.775, -2.721], [1.539, 10.775, -1.633], [1.539, 1.539, -1.633], [4.618, 7.696, -1.633], [-1.539, 4.618, -1.633], [-1.539, 7.696, -1.633], [4.618, 4.618, -1.633], [1.539, 4.618, -1.633], [1.539, 7.696, -1.633], [-4.618, 6.157, -0.544], [1.539, 3.079, -0.544], [-1.539, 3.079, -0.544], [-1.539, 6.157, -0.544], [-1.539, 9.236, -0.544], [4.618, 6.157, -0.544], [1.539, 6.157, -0.544], [1.539, 9.236, -0.544], [-3.079, 3.079, 0.544], [-3.079, 6.157, 0.544], [0.0, 0.0, 0.544], [0.0, 3.079, 0.544], [0.0, 6.157, 0.544], [0.0, 9.236, 0.544], [3.079, 3.079, 0.544], [3.079, 6.157, 0.544], [-3.079, 4.618, 1.633], [-3.079, 7.696, 1.633], [0.0, 1.539, 1.633], [0.0, 4.618, 1.633], [0.0, 7.696, 1.633], [0.0, 10.775, 1.633], [3.079, 4.618, 1.633], [3.079, 7.696, 1.633], [4.618, 7.696, 2.721], [-1.539, 4.618, 2.721], [-4.618, 4.618, 2.721], [1.539, 1.539, 2.721], [1.539, 4.618, 2.721], [1.539, 7.696, 2.721], [-1.539, 7.696, 2.721], [4.618, 4.618, 2.721], [-1.539, 3.079, 3.81], [-1.539, 6.157, 3.81], [-4.618, 6.157, 3.81], [1.539, 3.079, 3.81], [1.539, 6.157, 3.81], [1.539, 9.236, 3.81], [-1.539, 9.236, 3.81], [4.618, 6.157, 3.81], [0.0, 0.006, 4.891], [0.0, 3.071, 4.893], [-3.081, 3.079, 4.892], [-3.075, 6.153, 4.891], [3.082, 3.078, 4.892], [3.075, 6.152, 4.891], [0.0, 6.157, 4.895], [0.0, 9.229, 4.895], [0.0, 10.778, 5.976], [3.063, 7.693, 5.984], [-3.062, 7.694, 5.985], [0.0, 4.612, 5.984], [-3.075, 4.616, 5.998], [3.075, 4.615, 5.998], [0.0, 1.538, 6.009], [-0.0, 7.69, 6.015], [-1.521, 10.781, 7.059], [1.522, 10.78, 7.059], [4.581, 7.695, 7.065], [-4.58, 7.694, 7.066], [1.521, 4.605, 7.071], [-1.52, 4.604, 7.071], [-1.547, 7.688, 7.093], [1.549, 7.688, 7.091], [4.602, 6.161, 8.162], [-4.602, 6.16, 8.164], [-1.537, 9.249, 8.17], [1.536, 9.248, 8.171], [1.555, 3.069, 8.181], [-1.554, 3.069, 8.182], [1.539, 6.131, 8.195], [-1.537, 6.129, 8.197], [-0.001, 0.338, 9.167], [0.001, 2.733, 9.192], [3.093, 3.382, 9.232], [3.087, 5.832, 9.234], [-3.093, 3.38, 9.232], [-3.087, 5.832, 9.235], [0.001, 9.138, 9.239], [0.002, 6.288, 9.265], [0.009, 10.956, 11.048], [-0.005, 7.712, 11.07], [-2.878, 7.736, 11.129], [2.879, 7.733, 11.127], [-0.005, 4.298, 11.206], [-2.047, 3.288, 13.039], [2.033, 3.292, 13.038], [-0.024, 9.441, 13.35], [-2.113, 5.649, 14.332], [2.045, 5.644, 14.366], [-0.002, 11.9, 14.547], [-0.003, 2.656, 14.724], [-2.17, 8.875, 14.717], [2.137, 8.874, 14.705], [4.068, 5.119, 16.085], [-4.075, 5.089, 16.094], [-0.028, 5.121, 16.006], [-4.108, 7.54, 17.308], [-0.011, 7.552, 17.334], [4.065, 7.575, 17.326], [2.034, 4.591, 17.83], [-0.011, 10.708, 17.811], [-1.958, 4.572, 17.804], [-0.022, 0.932, 18.987], [-2.056, 7.083, 19.036], [2.02, 7.156, 19.06]]}, "structure_relaxed_in_r2scan": {"lattice_angstrom": [[6.157, 6.157, 0.0], [-6.157, 6.157, 0.0], [1.779, -3.995, 35.343]], "species": ["Te", "Te", "Te", "Te", "Te", "Te", "Te", "Te", "Te", "Pd", "Pd", "Pd", "Pd", "Si", "Si", "Si", "Si", "Si", "Si", "Si", "Si", "C", "C", "C", "C", "C", "C", "C", "C", "Si", "Si", "Si", "Si", "Si", "Si", "Si", "Si", "C", "C", "C", "C", "C", "C", "C", "C", "Si", "Si", "Si", "Si", "Si", "Si", "Si", "Si", "C", "C", "C", "C", "C", "C", "C", "C", "Si", "Si", "Si", "Si", "Si", "Si", "Si", "Si", "C", "C", "C", "C", "C", "C", "C", "C", "Si", "Si", "Si", "Si", "Si", "Si", "Si", "Si", "C", "C", "C", "C", "C", "C", "C", "C", "Si", "Si", "Si", "Si", "Si", "Si", "Si", "Si", "C", "C", "C", "C", "C", "C", "C", "C", "Si", "Si", "Si", "Si", "Si", "Si", "Si", "Si", "C", "C", "C", "C", "C", "C", "C", "C", "Si", "Si", "Si", "Si", "Si", "Si", "Si", "Si", "C", "C", "C", "C", "C", "C", "C", "C", "Si", "Si", "Si", "Si", "Si", "Si", "Si", "Si", "C", "C", "C", "C", "C", "C", "C", "C", "Si", "Si", "Si", "Si", "Si", "Si", "Si", "Si", "Te", "Pd", "Te", "Te", "Te", "Pd", "Pd", "Pd", "Te", "Te", "Te", "Te", "Te", "Te", "Pd", "Pd", "Pd", "Te", "Te", "Te", "Te", "Te", "Te", "Pd", "Pd", "Pd"], "cartesian_positions_angstrom": [[2.058, 7.562, -15.395], [-1.898, 7.565, -15.402], [0.104, 1.317, -14.994], [0.249, 4.233, -14.738], [-3.911, 4.335, -14.71], [4.425, 4.341, -14.566], [0.003, 7.665, -12.239], [-3.522, 7.68, -12.195], [3.525, 7.693, -12.187], [-0.029, 10.559, -12.172], [0.007, 4.809, -12.144], [3.101, 4.59, -12.129], [-3.086, 4.613, -12.132], [1.501, 10.781, -10.406], [1.527, 4.6, -10.395], [-1.508, 10.785, -10.396], [-1.52, 4.609, -10.391], [-1.665, 7.696, -10.351], [1.665, 7.69, -10.351], [1.172, 1.535, -10.192], [-1.167, 1.539, -10.189], [-1.557, 9.233, -9.282], [1.558, 9.229, -9.285], [1.56, 6.154, -9.28], [-1.559, 6.16, -9.277], [1.52, 3.105, -9.217], [-1.518, 3.109, -9.217], [-4.638, 6.12, -9.222], [4.638, 6.124, -9.22], [0.001, 9.216, -8.194], [0.001, 6.175, -8.195], [-3.068, 3.081, -8.173], [3.068, 3.08, -8.17], [-3.092, 6.153, -8.173], [3.091, 6.15, -8.171], [0.002, 3.117, -8.117], [0.001, 12.27, -8.119], [0.002, 7.695, -7.088], [-3.081, 7.694, -7.08], [3.081, 7.694, -7.083], [-3.078, 4.617, -7.078], [3.079, 4.615, -7.076], [-0.0, 4.653, -7.063], [0.001, 10.737, -7.062], [-0.001, 1.536, -7.062], [1.542, 7.696, -5.994], [-1.54, 7.696, -5.995], [-1.543, 4.628, -5.985], [1.543, 4.627, -5.984], [1.544, 10.763, -5.984], [-4.616, 7.696, -5.984], [-1.543, 1.539, -5.983], [-1.543, 10.762, -5.984], [-1.539, 3.083, -4.897], [-1.541, 6.162, -4.895], [-4.618, 6.152, -4.898], [1.539, 3.082, -4.897], [1.541, 6.161, -4.895], [1.541, 9.23, -4.894], [-1.541, 9.229, -4.894], [4.618, 6.151, -4.899], [0.0, 0.0, -3.81], [0.0, 3.079, -3.81], [-3.079, 3.079, -3.81], [-3.079, 6.157, -3.81], [3.079, 3.079, -3.81], [3.079, 6.157, -3.81], [0.0, 6.157, -3.81], [0.0, 9.236, -3.81], [0.0, 1.539, -2.721], [0.0, 4.618, -2.721], [-3.079, 4.618, -2.721], [-3.079, 7.696, -2.721], [3.079, 4.618, -2.721], [3.079, 7.696, -2.721], [0.0, 7.696, -2.721], [0.0, 10.775, -2.721], [1.539, 10.775, -1.633], [1.539, 1.539, -1.633], [4.618, 7.696, -1.633], [-1.539, 4.618, -1.633], [-1.539, 7.696, -1.633], [4.618, 4.618, -1.633], [1.539, 4.618, -1.633], [1.539, 7.696, -1.633], [-4.618, 6.157, -0.544], [1.539, 3.079, -0.544], [-1.539, 3.079, -0.544], [-1.539, 6.157, -0.544], [-1.539, 9.236, -0.544], [4.618, 6.157, -0.544], [1.539, 6.157, -0.544], [1.539, 9.236, -0.544], [-3.079, 3.079, 0.544], [-3.079, 6.157, 0.544], [0.0, 0.0, 0.544], [0.0, 3.079, 0.544], [0.0, 6.157, 0.544], [0.0, 9.236, 0.544], [3.079, 3.079, 0.544], [3.079, 6.157, 0.544], [-3.079, 4.618, 1.633], [-3.079, 7.696, 1.633], [0.0, 1.539, 1.633], [0.0, 4.618, 1.633], [0.0, 7.696, 1.633], [0.0, 10.775, 1.633], [3.079, 4.618, 1.633], [3.079, 7.696, 1.633], [4.618, 7.696, 2.721], [-1.539, 4.618, 2.721], [-4.618, 4.618, 2.721], [1.539, 1.539, 2.721], [1.539, 4.618, 2.721], [1.539, 7.696, 2.721], [-1.539, 7.696, 2.721], [4.618, 4.618, 2.721], [-1.539, 3.079, 3.81], [-1.539, 6.157, 3.81], [-4.618, 6.157, 3.81], [1.539, 3.079, 3.81], [1.539, 6.157, 3.81], [1.539, 9.236, 3.81], [-1.539, 9.236, 3.81], [4.618, 6.157, 3.81], [0.0, 0.008, 4.894], [0.0, 3.076, 4.896], [-3.081, 3.084, 4.895], [-3.075, 6.153, 4.894], [3.082, 3.083, 4.895], [3.075, 6.154, 4.894], [0.0, 6.162, 4.899], [0.0, 9.229, 4.898], [-0.0, 10.78, 5.97], [3.067, 7.697, 5.976], [-3.067, 7.696, 5.977], [0.0, 4.616, 5.981], [-3.075, 4.619, 5.997], [3.075, 4.618, 5.996], [0.0, 1.543, 6.004], [-0.0, 7.693, 6.013], [-1.52, 10.786, 7.062], [1.519, 10.786, 7.062], [4.579, 7.702, 7.068], [-4.579, 7.702, 7.069], [1.518, 4.612, 7.078], [-1.518, 4.614, 7.078], [-1.555, 7.695, 7.094], [1.555, 7.694, 7.093], [4.605, 6.169, 8.155], [-4.605, 6.168, 8.155], [-1.537, 9.256, 8.155], [1.537, 9.254, 8.153], [1.551, 3.074, 8.178], [-1.554, 3.073, 8.174], [1.536, 6.137, 8.184], [-1.538, 6.138, 8.185], [-0.001, 0.322, 9.174], [-0.003, 2.759, 9.204], [3.098, 3.378, 9.232], [3.084, 5.866, 9.24], [-3.098, 3.378, 9.229], [-3.085, 5.865, 9.242], [0.001, 9.112, 9.222], [-0.001, 6.325, 9.26], [0.011, 10.933, 11.043], [-0.007, 7.734, 11.063], [-2.912, 7.753, 11.174], [2.906, 7.758, 11.166], [-0.018, 4.32, 11.214], [-1.99, 3.329, 13.09], [1.938, 3.338, 13.067], [-0.055, 9.399, 13.406], [-2.162, 5.744, 14.33], [2.031, 5.772, 14.347], [-0.029, 11.904, 14.483], [-0.017, 2.694, 14.822], [-2.246, 8.911, 14.713], [2.142, 8.92, 14.706], [4.065, 5.217, 16.067], [-4.121, 5.204, 16.103], [-0.042, 5.216, 15.978], [-4.133, 7.658, 17.292], [-0.031, 7.654, 17.277], [4.085, 7.672, 17.279], [2.042, 4.669, 17.746], [-0.042, 10.778, 17.746], [-1.968, 4.642, 17.758], [-0.037, 0.972, 18.982], [-2.064, 7.15, 19.002], [2.009, 7.174, 18.983]]}}], "notes_on_the_results": {"notes": ["at electron barriers under 0.02 eV the Fermi level is inside r²SCAN's own conduction band, whose electrons may hold the barrier up", "the search could add or remove atoms at the chemical potentials given, as if from a reservoir, and the interface energy includes what that gained; had the two crystals been their only source, with pure elements left over, the same cells would give 1.79 J/m², or less if those elements reacted in turn"]}, "run_times": ["structure search with the learned potential PET-MAD, 5 runs (142 to 196 atoms): 487 to 697 s each on 16 vCPUs (AMD EPYC, Intel Xeon).", "r²SCAN relaxation in our DFT code, 3 runs (142 to 191 atoms): 190 to 1,122 s each on 16 vCPUs (Intel Xeon).", "r²SCAN single point in our DFT code (188 atoms): 1,317 s on 16 vCPUs (Intel Xeon).", "r²SCAN single point in our DFT code, 2 runs (142 to 191 atoms): 141 to 429 s each on 16 vCPUs (Intel Xeon)."]}